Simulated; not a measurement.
{"formula": "KIn(TeO3)2", "space_group": "Pnma", "property": "relaxed structure and ground state", "method": {"name": "vdW-DF3-opt2", "program": "VASP 6.6.1", "in_general": "The crystal is relaxed with density functional theory in VASP, a plane-wave PAW code, using vdW-DF3-opt2, a nonlocal van der Waals functional, with spin. DFT starts from a learned potential's guess (PET-MAD or PET-OMat) where that lies near the starting structure, and from the starting structure too where the guess goes far. A few collinear magnetic orders are tried wherever a moment survives, and the relaxation keeps the starting symmetry unless such an order lowers it. All this is at 0 K, for perfectly ordered crystals, without zero-point energy, spin–orbit coupling or a Hubbard U. VASP gives the energies, forces and stresses, and our own optimiser moves the atoms and the cell, with the stress corrected for the finite cutoff."}, "values": {"volume_Å3_per_atom": 15.8, "density_g_per_cm3": 5.31, "formation_energy_eV_per_atom": -1.478, "band_gap_eV": 2.74, "least_direct_gap_eV": 2.74, "magnetic_order": "none"}, "structure": {"cell": {"a": 13.196, "b": 5.9, "c": 8.118}, "sites": [["K", "4c", 0.135, 0.25, 0.0127], ["In", "4c", 0.4116, 0.25, 0.7833], ["Te", "4c", 0.194, 0.25, 0.5093], ["Te", "4c", 0.419, 0.25, 0.2189], ["O", "4c", 0.3379, 0.25, 0.541], ["O", "4c", 0.4922, 0.25, 0.0153], ["O", "8d", 0.0119, 0.5052, 0.8159], ["O", "8d", 0.2005, 0.0052, 0.358]], "relaxed_in": "vdW-DF3-opt2", "starting_structure": "a measured one from the Crystallography Open Database", "before_relaxation": {"space_group": "Pnma", "cell": {"a": 13.304, "b": 5.834, "c": 8.251}, "sites": [["K", "4c", 0.1306, 0.25, 0.005], ["In", "4c", 0.4074, 0.25, 0.7878], ["Te", "4c", 0.1974, 0.25, 0.5109], ["Te", "4c", 0.4248, 0.25, 0.214], ["O", "4c", 0.3361, 0.25, 0.5518], ["O", "4c", 0.4877, 0.25, 0.0118], ["O", "8d", 0.006, 0.5072, 0.8063], ["O", "8d", 0.2014, 0.0056, 0.3662]]}}, "measured": ["Measured at 298 K: a = 13.304 Å, b = 5.834 Å and c = 8.251 Å (Bae et al., Inorganic Chemistry, 2014; COD 4341255). The relaxed volume is 1.3% smaller. In the measured cell, the relaxed fractional coordinates put every atom within 0.12 Å of its measured place."], "notes_on_the_results": {"notes": ["Relaxed KIn(TeO₃)₂: space group Pnma, 40 atoms in the primitive cell, 15.80 Å³ per atom, 5.31 g/cm³", "Neighbours: K has 10 O at 2.73 to 3.27 Å. In has 6 O (3 at 2.16, 1 at 2.19 and 2 at 2.20 Å) [InO₆ octahedron, angles 86 to 95°]. Te1 and Te2 have 3 O at 1.88 to 1.92 Å [TeO₃ trigonal pyramid]. O1 and O3 have 1 Te at 1.88 to 1.92 Å, 1 In at 2.16 to 2.19 Å (Te–O–In 124 to 133°) and 2 K at 2.73 to 2.98 Å. O2 has 1 Te at 1.91 Å and 1 In at 2.16 Å (Te–O–In 120°). O4 has 1 Te at 1.90 Å, 1 In at 2.20 Å (Te–O–In 132°) and 2 K at 2.93 and 3.27 Å. The shortest K–Te distance is 3.59 Å and K–In 3.73 Å.", "Formation energy: −1.478 eV per atom, from bcc K (space group Im-3m), tetragonal In (space group I4/mmm), trigonal Te (space group P3_121) and O₂ molecules.", "Magnetism: no moments survive from a start with parallel spins.", "Band gap (vdW-DF3-opt2): 2.74 eV, direct, at Γ."]}, "run_times": {"this_calculation": ["The learned potential PET-MAD, first guess at the structure, which DFT may not use (40 atoms): 16 s on 4 vCPUs (AMD EPYC).", "VASP, vdW-DF3-opt2 single point, 2 runs (40 atoms): 2.9 min (8 k-points, spin-polarised, light settings) and 4.4 min (36 k-points) on 32 vCPUs.", "The learned potential PET-OMat, finite-difference Hessian to precondition DFT's relaxation (40 atoms): 16 s on 4 vCPUs (AMD EPYC).", "VASP, vdW-DF3-opt2 relaxation (40 atoms, 8 k-points, 4 steps): 6.6 min on 32 vCPUs (AMD EPYC).", "VASP, vdW-DF3-opt2 single point with band energies (40 atoms, 18 k-points, bands at 57 k-points): 17 min on 32 vCPUs (Intel Xeon).", "Together these used 16 vCPU-hours."]}}